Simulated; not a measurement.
{"formula": "RuAl", "space_group": "Pm-3m", "property": "surface energy and work function", "of": {"face": "(1 1 1)", "terminations": ["Al, with Ru at 0.86 Å beneath it as cut", "Ru, with Al at 0.86 Å beneath it as cut"]}, "method": {"name": "r²SCAN on a slab", "program": "dft", "known_error": "In our r²SCAN tests, work functions were 0.2 eV too low on average and up to 0.7 (37 faces of 16 crystals), and five elements' mean surface energies within 21% of measurement; compounds' are untested."}, "notes": ["The surface stress is rough: in our test on one face of a metal, it went from 0.8 to 1.9 N/m with the mesh and the thickness.", "The cut breaks 38.9 Ru–Al (2.58 Å), 19.5 Al–Al (2.98 Å) and 19.5 Ru–Ru (2.98 Å) bonds per nm², for the two new faces together.", "The slab's two sides differ, so its energy and stress are their means, and any pair of numbers is in the order of the terminations.", "The slab is bare and stoichiometric. A learned potential (PET-OMat) chose its cut and starting positions, from which r²SCAN relaxed it, with its middle held. A reconstruction may have been missed, and no other thickness was tried."], "structure": {"cell": {"a": 2.982}, "sites": [["Ru", "1a", 0, 0, 0], ["Al", "1b", 0.5, 0.5, 0.5]], "relaxed_in": "r²SCAN", "starting_structure": "a measured one from the Crystallography Open Database", "slab": {"atoms": 18, "thickness_A": 15.5, "surface_cell": {"a": 4.22, "b": 4.22, "gamma": 60.0}}}, "values": {"mean_surface_energy_J_per_m2": 3.11, "work_function_eV": [4.53, 4.53], "mean_tensile_surface_stress_averaged_over_directions_N_per_m": 1.8, "outer_atoms_move_out_from_slab_middle_A": [{"Al": -0.16}, {"Ru": -0.19}]}, "ground_state": {"method": "r²SCAN", "program": "dft", "energy_above_hull_meV_per_atom": 0, "magnetic_order": "none"}, "notes_on_the_results": {"notes": ["Another cut of this face gives 2.88 J/m²."]}, "run_times": {"this_property": ["The learned potential PET-OMat, screening and relaxations of candidate slabs, 3 runs (at most 112 atoms): from 16 s (1 face) to 45 s (7 faces) on 16 vCPUs, summing to 84 s.", "r²SCAN relaxation in a fixed cell, 4 runs (cell with vacuum): from 15 s (14 atoms, 117 k-points, 3 steps) to 2.2 min (36 atoms, 45 k-points, 7 steps) on 16 vCPUs, summing to 4.1 min.", "r²SCAN single point, 4 runs (cell with vacuum): from 8 s (18 atoms, 169 k-points) to 38 s (36 atoms, 104 k-points) on 16 vCPUs, summing to 92 s.", "r²SCAN single point, 4 runs: from 5 s (4 atoms, 3,718 k-points) to 39 s (4 atoms, 3,952 k-points) on 4 vCPUs (AMD EPYC), summing to 63 s.", "Together these used 1.9 vCPU-hours.", "These runs were for 4 cuts of its faces together."]}}